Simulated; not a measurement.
{"formula": "MnTi2O5", "space_group": "C2/c", "property": "magnetocrystalline anisotropy and orbital moments", "method": {"name": "r²SCAN with spin–orbit coupling, in the projected form, by second variation, without the spins' canting", "program": "dft", "known_error": "On insulators with first-row d³ or high-spin d⁵ ions in our tests, it missed the measured anisotropy by up to 0.35 meV per magnetic atom. On eight of those in the DFT code, second variation missed by up to 0.13 meV, which was half of that crystal's measured value, and gave the wrong sign for one with a tiny anisotropy. r²SCAN has no unique form for spins that can tilt. On 60 random magnets with small cells, in the DFT code but with older PAW data and coarser k-meshes, the spin–orbit part in its multicollinear form, which we trust less, differed from the projected form's by a median of 21%, and had the other sign for 6."}, "notes": ["The anisotropy is for 0 K, and includes the dipolar energy.", "The remaining notes are on the crystal's structure and ground state.", "In our tests on oxides of divalent Mn or Ni, the gap in r²SCAN with a U was mostly too narrow, by up to 1.8 eV.", "r²SCAN+U can choose the wrong magnetic order, or give one to a crystal that really has none."], "caution": "The crystal's structure or ground state is in some doubt; see the notes after the results.", "values": {"anisotropy_constant_MJ_per_m3": 0.046, "anisotropy_energy_meV_per_magnetic_atom": 0.025, "easy_axis": "b", "hard_axis": "[0.08 0 1]", "direction_is_clear_of_the_known_error": false}, "structure": {"cell": {"a": 10.017, "b": 5.297, "c": 7.09, "beta": 110.13}, "sites": [["Mn", "4a", 0, 0, 0], ["Ti", "8f", 0.1337, 0.4863, 0.2178], ["O", "4e", 0, 0.2264, 0.25], ["O", "8f", 0.0866, 0.362, 0.9434], ["O", "8f", 0.1984, 0.1801, 0.6704]], "relaxed_in": "r²SCAN+U (U = 1.7 eV on Mn and 1.4 eV on Ti)", "starting_structure": "a calculated one from the Open Quantum Materials Database"}, "ground_state": {"method": "r²SCAN+U", "program": "dft", "energy_above_hull_meV_per_atom": 35, "magnetic_order": "antiferromagnetic"}, "notes_on_the_results": {"notes": ["In the calculated order, spins are opposed in all of the Mn–Mn pairs at 3.54 Å. The real crystal's pattern can be another.", "Spin–orbit coupling is added to the collinear state by second variation. In r²SCAN the spin moments within atomic spheres are Mn ±4.12, Ti ±0.04 μB. This calculation leaves out the U, so its moments and gap differ from the ground state's. Without spin–orbit coupling, and on a rough k-mesh, the gap is about 1.1 eV.", "The easiest direction comes out as b. Spins along [301] cost 0.0253 meV per magnetic atom more, and along [0.08 0 1], the hardest, 0.1147. The barrier between the first two is K = 0.046 MJ/m³. K is less than semilocal functionals usually miss by in an insulator, so which direction is easier isn't settled.", "In meV per magnetic atom, the energy along [301] less that along b is made of +0.0189 from spin–orbit coupling in second variation and +0.0064 from the dipolar fields between the atoms (without a sample's shape). Half the change in each element's spin–orbit energy is Mn +0.0210, Ti +0.0025, O −0.0039. That splits what two elements cause together equally between them, and would add up to the first part if second order were exact.", "Orbital moments projected on orthogonalised (Löwdin) atomic orbitals are all under 0.002 μB.", "The dipolar part is summed over the spin density of the run without spin–orbit coupling. It leaves out each atom's field on itself, taking an atom to be all the points that lie nearest to it. With touching spheres as the atoms, it would be −0.0020 meV per magnetic atom, in place of +0.0064.", "In its projected form, r²SCAN sees the spin density only along the direction that is being tested, so a tilt of the spins away from that direction has no exchange field. Symmetry lets the spins cant when they lie along some of these directions. The projected form leaves out the energy of that canting, which can exceed the whole anisotropy, and reverse its sign. Second variation in the multicollinear form, which includes canting but can also give an ion a false anisotropy, above all one of spin ½, would make the whole energy along [301] less that along b +0.045 meV per magnetic atom, in place of +0.025.", "The finest k-mesh has 600 points, with a smearing of 0.05 eV. The directions are compared by their free energies at that smearing. The PAW data and the cutoff, of 594 eV, are the defaults of the DFT code.", "The remaining notes are on the crystal's structure and ground state.", "Another structure of this formula, one built by analogy in space group Cmcm, lies 19 meV per atom below the crystal."]}, "run_times": {"this_property": ["r²SCAN single point (16 atoms, 75 k-points, spin-polarised): 20 s on 4 vCPUs (Intel Xeon).", "NumPy and SciPy, dipolar sum over the spin density: 9 s on 4 vCPUs (Intel Xeon).", "r²SCAN single point with force-theorem magnetic anisotropy, continued from the converged state, 2 runs (16 atoms, 75 k-points, 600-point k-mesh for the non-self-consistent bands, spin-polarised): 4.1 to 4.8 min each on 4 vCPUs (Intel Xeon).", "Together these used 38 vCPU-minutes."]}}